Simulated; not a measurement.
{"formula": "Li2PaWO6", "space_group": "P-1", "property": "phonon spectrum", "method": {"name": "harmonic phonons by finite displacements in r²SCAN", "program": "The DFT code for the forces and phonopy 4.13 for the interpolation, with our own scripts for the force constants and sums", "known_error": "In our tests on crystals that r²SCAN makes magnetic metals, the highest optical frequency at Γ, without any longitudinal shift, was typically 4% from the measured one and at worst 19% (12 crystals), but it gave a stable ferromagnet (hcp Co) a large imaginary mode in two programs."}, "notes": ["The force constants are from frozen waves at 8 distinct wavevectors, on a superlattice that is at least 10 Å across.", "The electrons are smeared by 0.15 eV, which weakens any anomaly that comes from the Fermi surface.", "The sums over the modes are given whether or not the crystal survives to each temperature, and leave out anharmonicity, thermal expansion, the electrons' part and the spins' part.", "The k-points can move a metal's low modes far: in our tests a denser mesh raised one by half in one metal, and made a large imaginary one real in another.", "The spectrum is that of this magnetic state, and weak moments that the real metal lacks could hide an instability.", "An instability that the Fermi surface causes between the calculated wavevectors could be missed, as could a weak one to a uniform strain.", "The Debye temperature is that of a Debye spectrum with the same mean frequency, and can lie far from the usual one, which rests on the sound waves.", "The dispersion's lines are in the reciprocal axes of the conventional cell, and run from Γ up to the wave that doubles the primitive cell. A point with * is interpolated, which is least sure for the lowest branches, and can make a real mode imaginary.", "Wavevectors q are in the reciprocal axes of the conventional cell.", "The vibrations are calculated without spin–orbit coupling, which can shift them with such heavy atoms.", "The remaining notes are on the crystal's structure and ground state.", "Few compounds of Pa have been made, so a missing competing phase is likelier than usual.", "Without a U, r²SCAN can turn an insulating oxide or halide with moments into a metal.", "The magnetic orders were compared without spin–orbit coupling, which is strong on W, and can change which is lowest.", "r²SCAN can give a metal moments that are too large, or that the real one lacks, and can choose the wrong order."], "caution": "Some of these results are doubtful; see the notes after them.", "structure": {"cell": {"a": 5.155, "b": 5.185, "c": 5.842, "alpha": 64.39, "beta": 63.99, "gamma": 60.32}, "sites": [["Li", "2i", 0.2102, 0.197, 0.3852], ["Pa", "1a", 0, 0, 0], ["W", "1h", 0.5, 0.5, 0.5], ["O", "2i", 0.1232, 0.7597, 0.7217], ["O", "2i", 0.2616, 0.5902, 0.2812], ["O", "2i", 0.3924, 0.1297, 0.7259]], "relaxed_in": "r²SCAN", "starting_structure": "a calculated one from the Alexandria database"}, "values": {"has_imaginary_modes": false, "highest_frequency_cm-1": 760, "optical_frequencies_at_gamma_cm-1": [125, 146, 158, 172, 176, 187, 192, 237, 237, 310, 329, 335, 343, 377, 387, 411, 418, 421, 436, 439, 451, 476, 489, 499, 518, 530, 760], "frequencies_at_zone_boundary_cm-1": {"q = (1/2, 0, 1/2)": [48, 69, 88, 129, 139, 159, 168, 198, 204, 247, 254, 268, 282, 304, 331, 348, 359, 385, 422, 425, 433, 444, 460, 462, 493, 510, 529, 531, 604, 707], "q = (0, 1/2, 1/2)": [51, 74, 95, 127, 134, 160, 165, 201, 210, 233, 238, 247, 296, 312, 324, 350, 354, 398, 417, 423, 437, 446, 450, 458, 471, 488, 495, 536, 590, 730], "q = (1/2, 1/2, 0)": [52, 74, 94, 108, 140, 160, 172, 197, 198, 239, 255, 260, 284, 299, 307, 363, 371, 400, 404, 423, 424, 436, 455, 461, 476, 491, 508, 519, 604, 724], "q = (1/2, 1/2, 1/2)": [70, 98, 104, 120, 120, 132, 175, 189, 206, 230, 237, 267, 300, 316, 325, 326, 375, 376, 388, 422, 439, 450, 459, 464, 482, 491, 505, 566, 649, 694], "q = (0, 1/2, 0)": [75, 96, 109, 112, 116, 134, 168, 178, 205, 229, 247, 273, 303, 315, 338, 356, 364, 395, 407, 420, 434, 441, 450, 454, 480, 486, 504, 565, 659, 679], "q = (1/2, 0, 0)": [75, 98, 110, 117, 125, 137, 167, 186, 197, 221, 259, 272, 291, 302, 335, 352, 357, 379, 410, 414, 435, 438, 453, 455, 476, 498, 505, 559, 644, 686], "q = (0, 0, 1/2)": [81, 84, 92, 96, 128, 154, 181, 188, 194, 215, 243, 268, 310, 313, 340, 357, 364, 400, 403, 421, 429, 436, 439, 452, 474, 484, 504, 552, 630, 697]}, "dispersion_cm-1": {"(ζ, 0, 0)": {"ζ = 0": [0, 0, 0, 125, 146, 158, 172, 176, 187, 192, 237, 237, 310, 329, 335, 343, 377, 387, 411, 418, 421, 436, 439, 451, 476, 489, 499, 518, 530, 760], "ζ = 1/4*": [55, 68, 79, 120, 133, 150, 169, 184, 198, 214, 249, 258, 300, 302, 334, 353, 372, 374, 411, 416, 429, 434, 446, 456, 482, 486, 505, 547, 561, 738], "ζ = 1/2": [75, 98, 110, 117, 125, 137, 167, 186, 197, 221, 259, 272, 291, 302, 335, 352, 357, 379, 410, 414, 435, 438, 453, 455, 476, 498, 505, 559, 644, 686]}, "(0, ζ, 0)": {"ζ = 0": [0, 0, 0, 125, 146, 158, 172, 176, 187, 192, 237, 237, 310, 329, 335, 343, 377, 387, 411, 418, 421, 436, 439, 451, 476, 489, 499, 518, 530, 760], "ζ = 1/4*": [55, 67, 76, 113, 139, 143, 166, 174, 202, 224, 243, 256, 307, 314, 341, 346, 374, 400, 408, 417, 430, 437, 447, 451, 472, 477, 503, 551, 573, 738], "ζ = 1/2": [75, 96, 109, 112, 116, 134, 168, 178, 205, 229, 247, 273, 303, 315, 338, 356, 364, 395, 407, 420, 434, 441, 450, 454, 480, 486, 504, 565, 659, 679]}, "(0, 0, ζ)": {"ζ = 0": [0, 0, 0, 125, 146, 158, 172, 176, 187, 192, 237, 237, 310, 329, 335, 343, 377, 387, 411, 418, 421, 436, 439, 451, 476, 489, 499, 518, 530, 760], "ζ = 1/4*": [51, 53, 89, 110, 125, 154, 173, 180, 196, 209, 238, 267, 307, 320, 338, 347, 369, 394, 410, 420, 428, 432, 439, 450, 466, 490, 502, 543, 565, 739], "ζ = 1/2": [81, 84, 92, 96, 128, 154, 181, 188, 194, 215, 243, 268, 310, 313, 340, 357, 364, 400, 403, 421, 429, 436, 439, 452, 474, 484, 504, 552, 630, 697]}}, "density_of_states": {"bin_width_cm-1": 40, "percent_of_modes": [0, 5, 7, 7, 8, 6, 6, 7, 7, 7, 11, 11, 7, 4, 1, 2, 0, 2, 1]}, "mean_frequency_cm-1": 331, "mean_frequency_by_element_cm-1": {"Li": 363, "Pa": 135, "W": 174, "O": 379}, "debye_temperature_of_the_mean_frequency_K": 634, "widest_gap_cm-1": 20, "branch_groups": [{"branches": 29, "range_cm-1": [0, 659], "kinetic_energy_percent": {"O": 59, "Li": 21, "Pa": 10, "W": 10}}, {"branches": 1, "range_cm-1": [679, 760], "kinetic_energy_percent": {"O": 96}}], "zero_point_energy_meV_per_atom": 61.5, "vibrational_free_energy_meV_per_atom": {"50 K": 61, "100 K": 60, "200 K": 50, "298 K": 33, "600 K": -57, "1000 K": -232}, "vibrational_entropy_J_per_K_mol_atoms": {"50 K": 1.4, "100 K": 5.0, "200 K": 13.2, "298 K": 20.3, "600 K": 35.6, "1000 K": 47.9}, "isochoric_heat_capacity_J_per_K_mol_atoms": {"50 K": 3.0, "100 K": 7.9, "200 K": 15.8, "298 K": 19.8, "600 K": 23.4, "1000 K": 24.4}, "isochoric_specific_heat_at_298_K_J_per_g_K": 0.377, "mean_on_site_force_constant_N_per_m": {"Li": 58, "Pa": 374, "W": 476, "O": 159}, "rms_displacement_along_one_axis_at_298_K_Å": {"Li": 0.121, "Pa": 0.064, "W": 0.06, "O": 0.092}, "rms_displacement_along_one_axis_at_0_K_Å": {"Li": 0.087, "Pa": 0.027, "W": 0.027, "O": 0.06}, "rms_displacement_by_axis_at_298_K_Å": {"Li": {"a": 0.107, "b": 0.11, "c": 0.134}, "Pa": {"a": 0.067, "b": 0.066, "c": 0.06}, "W": {"a": 0.057, "b": 0.058, "c": 0.063}, "O": {"a": 0.087, "b": 0.088, "c": 0.096}}}, "ground_state": {"method": "r²SCAN", "program": "dft", "energy_above_hull_meV_per_atom": 103, "magnetic_order": "ferromagnetic"}, "notes_on_the_results": {"notes": ["The zone's boundary is listed only where a wave doubles the cell. The softest mode there has 57% of its kinetic energy on Pa and 33% on W. Pa moves furthest.", "It's calculated as a metal, without LO–TO splitting, so if the real crystal has a gap, the top of each band of modes may be too low.", "The forces are those of its calculated ferromagnetic order at 0 K."]}, "run_times": {"this_property": ["r²SCAN single point, 151 runs (spin-polarised): from 39 s (10 atoms, 768 k-points) to 9.5 min (20 atoms, 384 k-points) on 16 vCPUs, summing to 6.9 h.", "phonopy, phonon spectrum and thermal properties from given force constants (10 atoms): 2 s on 4 vCPUs (AMD EPYC).", "phonopy, phonon density of states from given force constants (10 atoms): 2 s on 4 vCPUs (AMD EPYC).", "phonopy, phonon dispersion from given force constants (10 atoms): 1 s on 4 vCPUs (AMD EPYC).", "Together these used 110 vCPU-hours."]}}